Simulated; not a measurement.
{"formula": "CaNiGeH", "space_group": "P4/nmm", "property": "plasma frequency and Fermi velocity", "method": {"name": "r²SCAN", "program": "The DFT code and BoltzTraP2 26.3.1", "known_error": "In our tests on 28 metals, its plasma frequencies missed the measured ones by 13% in the median and were mostly too high, most of all in the magnets Fe and FeSn, at 1.7 and 2.6 times the measured."}, "notes": ["BoltzTraP2 interpolated the bands from 168 irreducible k-points. The sums over the Fermi surface are at 300 K, without spin–orbit coupling. The plasma frequency is Drude's, unscreened. All electrons are taken to have one mean free path λ, which isn't calculated. Correlations that make electrons heavier are left out."], "structure": {"origin_choice": 2, "cell": {"a": 3.961, "c": 7.806}, "sites": [["Ca", "2c", 0.25, 0.25, 0.3479], ["Ni", "2a", 0.75, 0.25, 0], ["Ge", "2c", 0.25, 0.25, 0.8452], ["H", "2b", 0.75, 0.25, 0.5]], "relaxed_in": "r²SCAN", "starting_structure": "a measured one from the Crystallography Open Database"}, "values": {"plasma_frequency_eV": 4.32, "rms_fermi_velocity_1e5_m_per_s": 5.88, "resistivity_times_mean_free_path_1e-16_ohm_m2": 15.6, "lowest_plasma_frequency_eV": 1.27, "highest_plasma_frequency_eV": 5.22, "resistivity_times_mean_free_path_along_best_axis_1e-16_ohm_m2": 10.8, "resistivity_times_mean_free_path_along_worst_axis_1e-16_ohm_m2": 168}, "ground_state": {"method": "r²SCAN", "program": "dft", "energy_above_hull_meV_per_atom": 30, "magnetic_order": "none"}, "notes_on_the_results": {"notes": ["The plasma frequency is 5.22 eV in the ab plane and 1.27 along c, with a root mean square of 4.32. On their own k-mesh, these sums have 0.32 states per eV and atom at the Fermi level.", "The resistivity times λ is 10.8 × 10⁻¹⁶ Ω m² in the ab plane and 168 along c, with a harmonic mean of 15.6."]}, "run_times": {"this_property": ["r²SCAN single point with band energies, 2 runs (8 atoms, 384 k-points): 18 s (bands at 72 k-points) and 19 s (bands at 168 k-points) on 4 vCPUs (AMD EPYC).", "r²SCAN single point with band energies (8 atoms, 384 k-points, bands at 320 k-points): 9 s on 16 vCPUs (AMD EPYC).", "BoltzTraP2, band interpolation and Boltzmann transport, 2 runs (8 atoms, 5 bands): 4 s (72 irreducible k-points) and 4 s (168 irreducible k-points) on 4 vCPUs (AMD EPYC).", "Together these used 5.4 vCPU-minutes."]}}